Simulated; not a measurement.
{"formula": "ZnSnO3", "space_group": "R-3", "property": "point defect", "of": {"defect": "Al on Sn's site"}, "method": {"name": "HSE06 supercell at one k-point, with the atoms held where r²SCAN left them after a search in PBEsol, and corrected for its size", "program": "VASP 6.6.1, with our DFT code for the band gap and the permittivities, and pydefect 0.10.1 for the correction", "known_error": "Only two deep acceptors' levels were checked, which were 0.06 and 0.13 eV deeper than measured; it binds localised holes less deeply than our study in r²SCAN, by up to 2 eV in the widest gaps."}, "notes": ["Charges from +1 to −1 were calculated, in a supercell of 80 atoms whose images lie 10.6 Å apart. There, at one mean-value k-point, away from Γ, VASP relaxed nine defect structures with PBEsol, and then, with r²SCAN, the best at each charge that the defect held. A relaxation stops, often at its first step in the second functional, once it is predicted to gain under 4 meV more in the first or 8 meV in the second, and that gain is counted. One that runs out of steps may have up to 50 meV left. The size correction (after Kumagai and Oba) uses a static permittivity of 11.8 to 17.7 by axis.", "VASP then ran HSE06 on three of the defect's structures and on the perfect cell, with the atoms held. Those are the states that were stable in r²SCAN or might become so, and the hybrid hasn't tested any other charge. The valence-band top is the perfect cell's highest level, moved by r²SCAN's step from its k-point to the true top, and the gap of 3.4 eV is HSE06's by our DFT code. These values leave out spin–orbit coupling, which hardly changes the ground state's gap.", "This Al has no valence electron left to give once the defect's charge is −1, so at +1 the further holes are on the host's atoms. Only the nearest neighbours are listed, so longer bonds may be left out.", "The remaining notes are on the crystal's structure and ground state.", "A real form can lie above another if it is made at high pressure or temperature. DFT can also misrank two forms, as r²SCAN puts rutile above anatase, and hcp Co above bcc.", "The gap of an oxide of Zn, Cd, In or tetravalent Sn in r²SCAN is often half the real one."], "caution": "Some of these results are doubtful; see the notes after them.", "structure": {"cell": {"a": 5.3, "c": 14.058}, "sites": [["Zn", "6c", 0, 0, 0.1351], ["Sn", "6c", 0, 0, 0.3503], ["O", "18f", 0.0074, 0.3061, 0.2519]], "relaxed_in": "r²SCAN", "starting_structure": "a calculated one from the Materials Project"}, "values": {"host_band_gap_eV": 3.35, "stable_charges": [1, 0, -1], "further_charges_may_be_stable": true, "transition_levels": [{"charges": "+1/0", "above_valence_band_eV": 0.15, "below_conduction_band_eV": 3.21}, {"charges": "0/-1", "above_valence_band_eV": 1.03, "below_conduction_band_eV": 2.33}]}, "ground_state": {"method": "r²SCAN", "program": "our DFT code", "energy_above_hull_meV_per_atom": 55, "magnetic_order": "none"}, "notes_on_the_results": {"notes": ["As the Fermi level rises through the gap, the defect's charge goes from +1 to 0, then −1. (+1/0) lies 0.15 eV above the valence-band top and 3.21 eV below the conduction-band bottom. (0/−1) lies 1.03 eV above the valence-band top and 2.33 eV below the conduction-band bottom.", "Counting from the valence-band top, the study from r²SCAN's energies, in the same gap, has (0/−1) at 1.22 eV. That study's energy at a charge of 0 isn't plain r²SCAN's, whose self-interaction tends to spread a carrier. The trapped hole's energy is taken from its orbital, as calculated in the same structure without that carrier.", "At a charge of −1, it has 6 O at 1.90 to 2.00 Å, where Sn had 6 O at 2.04 to 2.12 Å. At a charge of 0, with one unpaired electron and 91% of the atoms' spin on two O, it has 6 O at 1.88 to 2.02 Å, where Sn had 6 O at 2.04 to 2.12 Å. At a charge of +1, it has 6 O at 1.81 to 2.01 Å, where Sn had 6 O at 2.04 to 2.12 Å, and lies 0.4 Å off the site, and one O atom has moved 0.7 Å towards the defect's site.", "With self-interaction taken out, the study in r²SCAN traps a hole 1.22 eV from the valence-band top, at a charge of 0. Methods can differ by half an eV or more on such a carrier, even on one structure.", "No starting structure put a second hole into the first one's distortion, so a state with two may lie lower than any here, which would deepen its level or add one.", "In the study in r²SCAN, the last hole at a charge of +1 is bound hardly more deeply, if at all, than one that traps itself in the perfect crystal, which gains 0.32 eV with its self-interaction avoided. So it may belong or pass to the host, and that charge may not be stable. HSE06 often makes so wide a gap too narrow, by a few tenths of an eV or, in the widest, by over 2 eV, so levels may lie further from one edge or both than is given, and one just inside the true gap may be missed.", "The remaining notes are on the crystal's structure and ground state.", "Another structure of this formula, one from the Materials Project in space group R3c, lies 23 meV per atom below the crystal."]}, "run_times": {"this_property": ["Our DFT code, r²SCAN single point (10 atoms, 98 k-points): 5 s on 4 vCPUs (AMD EPYC).", "Our DFT code, HSE06 single point with band energies (10 atoms, 98 k-points, bands at 1 k-point): 27 s on 16 vCPUs (AMD EPYC).", "Our DFT code, r²SCAN single point with band energies (10 atoms, 196 k-points, bands at 4 k-points): 8 s on 4 vCPUs (AMD EPYC).", "Our DFT code, r²SCAN DFPT Γ-point phonons, permittivity and Born charges with their ground state (10 atoms, 5×5×5 k-mesh, further k-points of its own for the field's response): 19 s on 16 vCPUs (AMD EPYC).", "pydefect, finite-size charge corrections, 15 runs: 2 to 4 s each on 4 vCPUs, summing to 38 s.", "Its runs, timed or not, include those on the perfect crystal, and the semilocal search for the defect's structures."]}}